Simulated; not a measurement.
{"formula": "BiVO2(SeO3)2", "space_group": "P2_1/c", "property": "relaxed structure and ground state", "method": {"name": "optB88-vdW", "program": "VASP 6.6.1", "in_general": "The crystal is relaxed with density functional theory in VASP, a plane-wave PAW code, using optB88-vdW, a nonlocal van der Waals functional, with spin. DFT starts from a learned potential's guess (PET-MAD or PET-OMat) where that lies near the starting structure, and from the starting structure too where the guess goes far. A few collinear magnetic orders are tried wherever a moment survives, and the relaxation keeps the starting symmetry unless such an order lowers it. All this is at 0 K, for perfectly ordered crystals, without zero-point energy, spin–orbit coupling or a Hubbard U. VASP gives the energies, forces and stresses, and our own optimiser moves the atoms and the cell, with the stress corrected for the finite cutoff.", "caveats": ["Spin–orbit coupling, which is left out, may narrow this gap. In our tests on 266 insulators with bismuth, pooled over methods from PBE and r²SCAN to hybrids and G₀W₀, it took 0.45 eV off the gap in the median, and up to 1.7."]}, "values": {"volume_Å3_per_atom": 13.92, "density_g_per_cm3": 5.43, "formation_energy_eV_per_atom": -1.492, "band_gap_eV": 2.22, "least_direct_gap_eV": 2.41, "magnetic_order": "none"}, "structure": {"cell": {"a": 6.82, "b": 7.185, "c": 27.276, "beta": 90.38}, "sites": [["Bi", "4e", 0.0738, 0.2329, 0.2867], ["Bi", "4e", 0.3762, 0.7291, 0.3175], ["V", "4e", 0.3619, 0.0376, 0.5551], ["V", "4e", 0.3873, 0.5197, 0.5577], ["Se", "4e", 0.0297, 0.2499, 0.4253], ["Se", "4e", 0.1133, 0.2328, 0.1678], ["Se", "4e", 0.2064, 0.7478, 0.956], ["Se", "4e", 0.4528, 0.7343, 0.1794], ["O", "4e", 0.0174, 0.5939, 0.8013], ["O", "4e", 0.0299, 0.5624, 0.3035], ["O", "4e", 0.0442, 0.7347, 0.1343], ["O", "4e", 0.097, 0.5611, 0.049], ["O", "4e", 0.1026, 0.5557, 0.5538], ["O", "4e", 0.1964, 0.7469, 0.3944], ["O", "4e", 0.301, 0.2468, 0.0357], ["O", "4e", 0.3072, 0.2218, 0.2095], ["O", "4e", 0.2983, 0.7304, 0.23], ["O", "4e", 0.3621, 0.5587, 0.4703], ["O", "4e", 0.3656, 0.555, 0.9675], ["O", "4e", 0.3751, 0.0611, 0.3072], ["O", "4e", 0.3754, 0.0953, 0.804], ["O", "4e", 0.393, 0.0676, 0.6141], ["O", "4e", 0.4201, 0.0459, 0.1152], ["O", "4e", 0.4304, 0.7506, 0.5587]], "relaxed_in": "optB88-vdW", "starting_structure": "a measured one from the Crystallography Open Database", "before_relaxation": {"space_group": "P2_1/c", "cell": {"a": 6.782, "b": 7.176, "c": 27.047, "beta": 90.3}, "sites": [["Bi", "4e", 0.0743, 0.2338, 0.289], ["Bi", "4e", 0.3823, 0.7316, 0.3182], ["V", "4e", 0.3599, 0.0396, 0.5529], ["V", "4e", 0.387, 0.5223, 0.5569], ["Se", "4e", 0.0298, 0.249, 0.4252], ["Se", "4e", 0.1079, 0.2353, 0.1683], ["Se", "4e", 0.2087, 0.7496, 0.9566], ["Se", "4e", 0.4562, 0.7366, 0.1801], ["O", "4e", 0.0179, 0.5936, 0.8022], ["O", "4e", 0.0274, 0.5639, 0.3044], ["O", "4e", 0.0385, 0.7354, 0.1347], ["O", "4e", 0.0947, 0.5642, 0.0505], ["O", "4e", 0.1004, 0.5615, 0.5552], ["O", "4e", 0.209, 0.747, 0.3954], ["O", "4e", 0.2946, 0.2479, 0.0342], ["O", "4e", 0.3042, 0.2288, 0.2076], ["O", "4e", 0.3075, 0.7336, 0.2304], ["O", "4e", 0.3613, 0.5626, 0.4719], ["O", "4e", 0.3646, 0.5622, 0.9705], ["O", "4e", 0.3732, 0.0655, 0.3074], ["O", "4e", 0.3741, 0.0946, 0.8054], ["O", "4e", 0.3984, 0.0696, 0.612], ["O", "4e", 0.4186, 0.0487, 0.114], ["O", "4e", 0.4385, 0.7485, 0.5601]]}}, "measured": ["The calculation began from the structure of COD 4315916 (Li et al., Inorganic Chemistry, 2010, doi:10.1021/ic100462r)."], "notes_on_the_results": {"notes": ["Relaxed BiVO₂(SeO₃)₂: space group P2_1/c, 96 atoms in the primitive cell, 13.92 Å³ per atom, 5.43 g/cm³", "Neighbours: Bi1 and Bi2 have 9 O at 2.29 to 2.84 Å. V1 and V2 have 6 O (2 at 1.64 to 1.69, 3 at 1.95 to 2.12 and 1 at 2.41 to 2.48 Å, the nearest two 102 to 104° apart) [VO₆ octahedron, uneven bonds, angles 73 to 104°]. Se1, Se2, Se3 and Se4 have 3 O at 1.68 to 1.79 Å [SeO₃ trigonal pyramid]. O1 has 1 Se at 1.75 Å and 3 Bi (1 at 2.41, 1 at 2.77 and 1 at 2.79 Å). O2 has 1 Se at 1.75 Å and 3 Bi (1 at 2.43, 1 at 2.67 and 1 at 2.84 Å). O3 and O6 have 1 Se at 1.68 to 1.70 Å and 1 Bi at 2.30 to 2.44 Å (Se–O–Bi 142 to 147°). O4 and O5 have 1 Se at 1.76 Å and 1 V at 1.95 to 1.96 Å (Se–O–V 127 to 135°). O7 and O16 have 2 V (1 at 1.68 to 1.69 and 1 at 2.09 to 2.12 Å) (133 to 157° apart). O8 has 1 Se at 1.74 Å and 2 Bi at 2.29 and 2.65 Å. O9, O12 and O13 have 1 Se at 1.74 to 1.75 Å and 2 Bi at 2.36 to 2.58 Å. O10 and O11 have 1 Se at 1.79 Å and 2 V (1 at 1.96 to 1.97 and 1 at 2.41 to 2.48 Å). O14 and O15 have 1 V at 1.64 to 1.65 Å and 1 Bi at 2.65 to 2.84 Å (V–O–Bi 141 to 150°). The shortest V–V distance is 3.47 Å.", "The strongest bonds, judged by their lengths, form a three-dimensional network, which would be layers without the V–O bonds of 2.41 Å or more.", "DFT ends in this structure both from the starting structure and from a learned potential's guess.", "Formation energy: −1.492 eV per atom, from rhombohedral Bi (space group R-3m), bcc V (space group Im-3m), trigonal Se (space group P3_121) and O₂ molecules.", "Magnetism: no moments survive from a start with parallel spins.", "Band gap (optB88-vdW): 2.22 eV, indirect, from the zone-boundary point k = (0.5, 0.5, 0) to Γ. The least direct gap is 2.41 eV, at a point near k = (0, 0.28, 0). Spin–orbit coupling, which is left out, may narrow this gap. In our tests on 266 insulators with bismuth, pooled over methods from PBE and r²SCAN to hybrids and G₀W₀, it took 0.45 eV off the gap in the median, and up to 1.7. Here k is in the reciprocal axes of the conventional cell."]}, "run_times": {"this_calculation": ["The learned potential PET-OMat, first guess at the structure, which DFT may not use (96 atoms): 28 s on 4 vCPUs (Intel Xeon).", "VASP, optB88-vdW single point, 3 runs (96 atoms): from 21 min (9 k-points, spin-polarised, light settings) to 72 min (18 k-points) on 32 vCPUs (AMD EPYC), summing to 2.1 h.", "The learned potential PET-OMat, finite-difference Hessian to precondition DFT's relaxation, 2 runs (96 atoms): 43 to 59 s each on 4 vCPUs (AMD EPYC).", "VASP, optB88-vdW relaxation, 2 runs (96 atoms, 9 k-points): 1.9 h (6 steps) and 2.3 h (7 steps) on 32 vCPUs (AMD EPYC).", "VASP, optB88-vdW single point with band energies (96 atoms, 12 k-points, bands at 66 k-points): 5.3 h on 32 vCPUs (AMD EPYC).", "Together these used 371 vCPU-hours."]}}